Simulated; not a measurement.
{"what": "Modifying a surface, as before an etch: added HF, on α-quartz SiO₂(10-10) with 7.6 vicinal silanols per nm²", "coverage": "4 HF molecules in the cell, which is 3.1 per nm², or 4/5 for each (1×1) cell of the unreconstructed face", "series": "The coverage changes, through 1, 2, 4, 6 and 8 in the cell.", "method": "Plane-wave PAW DFT in our DFT code, with a smooth cutoff centred on 570 eV, a Γ-centred 2×2 mesh, a dipole correction, and Gaussian smearing of 0.02 eV, extrapolated to zero. Slabs and gases were relaxed in r²SCAN+rVV10. RPBE, rev-vdW-DF2 and HSE06 are single points on the r²SCAN+rVV10 structures and lattice, and of those only rev-vdW-DF2 has dispersion. The cell keeps the untreated lattice, so a modified layer can be strained. Energies have no zero-point, thermal or spin–orbit terms, and none is a barrier. Each slab's energy had a search for lower electronic states, spin-polarised ones included (a lighter one in HSE06). Each gas is the lowest of a few shapes, in each functional's own lowest spin, which needn't be the measured ground state.", "starting_surface": "H₂₀O₇₀Si₃₀, over 130.8 Å². The slab was cut from the bulk crystal, with six planes of Si. Its lowest layers are held at the bulk's places, and their cut bonds are capped with OH. Its top was annealed with the learned potential PET-MAD-S 1.6, and r²SCAN+rVV10 then chose among several forms.", "search": "Basin hopping with short anneals, on the learned potentials PET-MAD-XS and PET-MAD-S (1.6), which have no spin, tried 5,566 structures, with the added atoms on the surface, in its bonds and beneath it. The lowest structures with other added elements were also tried here, first on a learned potential. The surface's own atoms could move, but none was added or lost. A structure didn't count if a molecule had come off (but for a hydride that hydrogen bonds hold), if two like added atoms had bonded, if one lay among the held atoms, or if it stood over 6 Å above the starting top. DFT calculated 16 of them and relaxed 14, with PET-MAD-S choosing the optimiser's steps. The lowest in this cell needn't be the real surface's form, nor one that it can reach.", "known_errors": "This surface's values haven't been checked against measurements. On elemental metals, r²SCAN+rVV10 overbound 14 measured adatoms by a mean 12% of their bonds (0.41 eV), and RPBE erred by 5%. Against nine measured enthalpies of reactions among main-group gases, the bare electronic energies were off by a mean 2% (0.16 eV) in r²SCAN+rVV10, 8% in RPBE, 5% in rev-vdW-DF2 and 2% in HSE06. Against four of tungsten's fluorides, which also lack spin–orbit coupling, r²SCAN+rVV10 overbound by a mean 7% (0.9 eV). Removal energies haven't been checked against measurements, and aren't etch rates. They can jump by several eV between coverages, with how well the hole heals. Of about 1,600 whose remaining atoms another calculation also reached, a fifth were over 10% lower with the rest in its lowest known form. RPBE's removal energies can be far below the others'. In one test each on Si, TiN and HfO₂, relaxing the slabs in RPBE at its own volume raised them by 1, 5 and 19% (up to 0.65 eV), which closed under a fifth of that difference. A second search, twice as hard and from another seed, ended over 0.05 eV a cell above or below the first in 3 of 78 plain overlayers, and in 33 of 76 rebuilt layers. Those 33 differed by a median 3% of the mean reaction energy (0.04 eV), and four by over 10%. On the same structures and one k-point, VASP differed from our DFT code by a mean 0.7% in both 173 reaction energies (0.01 eV) and 100 removal energies (0.03 eV).", "lowest_structure_in_r²SCAN+rVV10": "The added atoms lie on the surface, and break none of its back bonds. Still whole: 0 of the 4 HF. Formed, and still on the surface: 4 H₂O.", "reaction_energies_eV (negative is downhill)": [{"reaction": "HF(g) → HF(surface, split or whole)", "mean_from_the_starting_surface": {"r²SCAN+rVV10": -0.86, "RPBE": -0.49, "rev-vdW-DF2": -0.74, "HSE06": -0.66}, "methods_on_its_sign": "they agree", "mean_from_2_to_4_in_the_cell": {"r²SCAN+rVV10": -0.87, "RPBE": -0.59, "rev-vdW-DF2": -0.79, "HSE06": -0.74}}], "taking_off_an_atom": {"about": "The energy to take one atom of the surface into the gas, alone or with ligands from within 5 Å. PET-MAD-S ranked up to 12 unlike atoms that have enough within that reach, mostly with only their own and the nearest others, and DFT relaxed what the easiest of those left behind. That had no further search, so each value is an upper bound on its reaction's energy in this cell. A lone atom was taken from a modified site. Bonds and moves are net changes, since a like atom can drop into the hole. Only these products were tried.", "from_this_surface": [{"leaves_as": "H₂O(g)", "its_unpaired_electrons_in_r²SCAN+rVV10": 0, "energy_eV": {"r²SCAN+rVV10": 0.64, "RPBE": 0.09, "rev-vdW-DF2": 0.53, "HSE06": 0.38}, "methods_on_the_sign": "they agree", "its_ligands": "It had 2 of its 2 ligands already.", "atoms_tried": 12, "largest_move_of_the_rest_Å": 0.79}]}, "the_modified_layer": {"about": "All in r²SCAN+rVV10, as means over each group. For the surface's own atoms, two numbers are the values before and after the modification. Bonds are judged by distance. A back bond joins two of the starting surface's atoms, other than H and terminal groups, and counts as broken once it's 25% longer or another atom has gone into it. ICOHP (more negative for a stronger covalent bond, and not a bond energy) and the bond order ICOBI come from our DFT code's own, still provisional projection, and compare only between bonds of the same elements. Bader's charges are left out where their basins are in doubt. Löwdin's depend on the projection, and show only trends.", "added_atoms": [{"atoms": "4 F, bonded to 1 Si", "height_over_those_Å": 1.27, "Bader_charge_e": -0.87, "Löwdin_charge_e": -0.48, "F–Si": {"length_Å": 1.583, "ICOHP_eV": -8.96, "ICOBI": 0.65}}, {"atoms": "4 H, bonded to 1 O", "height_over_those_Å": -0.09, "Bader_charge_e": 0.62, "Löwdin_charge_e": 0.41, "H–O": {"length_Å": 0.977, "ICOHP_eV": -9.22, "ICOBI": 0.76}}], "lowest_and_highest_added_atom_over_the_starting_top_Å": [-0.64, 2.05], "mean_distance_to_the_nearest_like_added_atom_Å": {"H": 2.34, "F": 3.39}, "the_surface's_atoms": [{"atoms": "1 O, bonded to 1 H of the added atoms", "rise_Å": 1.09, "Bader_charge_e": [-1.49, -1.2], "change_of_Löwdin_charge_e": 0.07}, {"atoms": "3 lifted O, bonded to 1 H of the added atoms", "rise_Å": 2.03, "Bader_charge_e": [-1.47, -1.22], "change_of_Löwdin_charge_e": 0.07}, {"atoms": "4 Si, bonded to 1 F of the added atoms", "rise_Å": -0.15, "Bader_charge_e": [3.36, 3.37], "change_of_Löwdin_charge_e": 0.08, "back_bonds_an_atom": {"before": 3.0, "kept": 3.0}, "kept_back_bonds": {"to": "O", "length_Å": [1.616, 1.605], "ICOHP_eV": [-9.04, -9.24], "ICOBI": [0.753, 0.774]}}], "broken_back_bonds_in_the_cell": 0, "held_by_hydrogen_bonds_alone": {"H₂O": 4}}, "levels_eV": {"about": "The edges are the highest filled and lowest empty levels on the mesh, from the vacuum over the top face. The whole slab's are often states of its untreated back, so the upper half's take only levels with a third or more of their weight above about the starting slab's middle, and can jump by 1 eV or more as a level crosses that share. They are a thin slab's, which may be surface states, and aren't the bulk's ionisation energy or electron affinity.", "edges": {"r²SCAN+rVV10": {"before": {"whole_slab": [-8.49, -2.05], "upper_half": [-8.49, -2.05]}, "after": {"whole_slab": [-7.91, -1.67], "upper_half": [-7.91, -1.16]}}, "HSE06": {"before": {"whole_slab": [-9.4, -1.85], "upper_half": [-9.4, -1.43]}, "after": {"whole_slab": [-8.84, -1.51], "upper_half": [-8.84, -1.1]}}}, "rise_of_the_vacuum_level_over_the_held_atoms'_potential": {"r²SCAN+rVV10": -0.33, "RPBE": -0.31, "rev-vdW-DF2": -0.33, "HSE06": -0.32}}, "other_structures": {"others_that_r²SCAN+rVV10_relaxed_to_within_0.01_to_0.2_eV_a_cell": 2, "some_with_other_sites_or_bonds (which needn't be the next lowest)": [{"r²SCAN+rVV10_energy_above_this_one_eV_a_cell": 0.32, "added_atoms": "4 F bonded to 1 Si; 4 H bonded to 1 O. Broken bonds of the surface's own: 1."}]}, "structure": {"about": "Relaxed in r²SCAN+rVV10, in Cartesian Å, and without its 65 deepest atoms.", "cell": [[11.121, 0.0, 0.0], [0.937, 11.766, 0.0], [0.0, 0.0, 29.0]], "added": ["H 8.04 6.21 13.07", "H 4.68 0.48 12.91", "H 6.95 1.40 12.46", "H 8.32 4.41 11.85", "F 4.15 10.57 11.06", "F 5.71 3.56 10.97", "F 0.72 8.61 10.45", "F 5.03 6.19 10.37"], "others": ["H 9.01 7.23 13.73", "O 8.20 7.17 13.22", "H 7.86 2.55 12.92", "O 7.87 1.60 12.71", "O 7.74 4.57 12.63", "H 6.85 4.51 12.28", "O 5.03 0.86 12.10", "H 8.26 7.98 11.86", "H 9.08 1.32 11.62", "H 5.41 0.10 11.61", "H 3.15 1.16 11.10", "H 1.12 6.85 11.09", "O 1.45 5.94 11.09", "O 9.85 1.42 10.99", "O 8.30 8.45 10.98", "H 7.79 10.05 10.71", "H 9.60 3.01 10.63", "O 9.28 3.94 10.51", "O 7.47 10.96 10.51", "O 2.47 1.44 10.48", "O 0.95 11.10 9.88", "O 2.68 4.02 9.82", "O 9.56 6.40 9.81", "O 5.27 8.68 9.77", "O 6.92 1.64 9.76", "Si 10.10 0.55 9.65", "Si 1.66 5.26 9.65", "Si 4.27 9.92 9.62", "Si 8.52 7.61 9.62", "Si 5.91 2.87 9.56", "Si 2.92 2.50 9.35", "Si 1.24 9.62 9.34", "Si 7.15 0.10 9.32", "Si 9.83 4.88 9.31", "Si 5.55 7.18 9.26", "O 2.82 9.40 9.16", "O 9.67 11.64 9.10", "O 7.13 6.97 9.06", "O 11.40 4.68 9.02", "O 4.50 2.34 9.01", "O 2.27 6.34 8.59", "O 4.83 11.01 8.58", "O 6.53 3.98 8.58", "O 10.70 1.58 8.56", "O 9.07 8.68 8.54", "O 2.09 2.20 7.99", "O 11.59 9.27 7.97", "O 9.03 4.58 7.93", "O 7.34 11.60 7.91", "O 4.77 6.89 7.89", "Si 0.70 1.65 7.40", "Si 7.62 4.02 7.39", "Si 10.19 8.72 7.38", "Si 3.33 6.35 7.38", "Si 5.92 11.06 7.38"]}, "beyond_DFT": {"method": "The RPA is exact exchange and the random-phase approximation's correlation on PBEsol's orbitals, in our DFT code, as single points without spin on the r²SCAN+rVV10 structures, and rSE adds renormalised single excitations. The slabs have one shifted k-point, or 2×2 where that needed a large correction, and 10 Å or more of vacuum, and the response a cutoff of 200 eV, with our DFT code's own corrections for the mesh and that cutoff. A 2×2 mesh moved three such energies by at most 2%, and six with large corrections by 1 to 22% (about 0.02 eV at most). 400 eV moved three on Si(100) by about 1%. These values haven't been checked against measurements.", "k_mesh": "1×1", "reaction": "HF(g) → HF(surface, split or whole)", "mean_from_the_starting_surface_eV": {"RPA": -0.71, "RPA+rSE": -0.82}}, "run_times": ["r²SCAN+rVV10 relaxation of the starting surface in our DFT code, with other functionals' single points (120 atoms): 678 s on 16 vCPUs (Intel Xeon).", "r²SCAN+rVV10 relaxations of a gas in our DFT code, with other functionals' single points, 2 runs (2 to 3 atoms): 800 to 1,851 s each on 8 vCPUs (AMD EPYC).", "relaxations with the treatment undone, on the learned potential PET-MAD-S (1.6): 28 s on 16 vCPUs (AMD EPYC 9755).", "HSE06 single points in our DFT code, from r²SCAN+rVV10's states, 2 runs (120 to 128 atoms): 42 to 51 s each on one H100.", "basin hopping on the learned potentials PET-MAD-XS and PET-MAD-S (1.6), 2 runs (128 atoms): 1,722 to 2,114 s each on 16 vCPUs (AMD EPYC, Intel Xeon).", "r²SCAN+rVV10 relaxations of a coverage's candidates in our DFT code, with other functionals' single points (128 atoms): 3,444 s on 16 vCPUs (Intel Xeon).", "relaxations with a learned potential, and not DFT (128 atoms): 2 s on one shared H100.", "r²SCAN+rVV10 relaxations of the surfaces that products leave behind, in our DFT code, with other functionals' single points (125 atoms): 977 s on 16 vCPUs (AMD EPYC).", "the RPA on PBEsol's orbitals, in our DFT code, 2 runs (120 to 128 atoms): 51 to 54 s each on one H100.", "the RPA on PBEsol's orbitals, in our DFT code (2 atoms): 10 s on one H200."]}